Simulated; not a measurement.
{"formula": "La2YAg3", "space_group": "P4/mmm", "property": "relaxed structure and formation energy", "method": {"name": "r²SCAN", "program": "dft", "known_error": "On alloys and other crystals with few anions or none in our tests, it missed measured formation enthalpies by 0.05 eV per atom and volumes by 1.5% on average. Its competing phases and elements may have used any of our builds. Put on one zero, their energies agreed within 0.13 meV per atom in nine of ten, but about one magnetic run in fifty ended in another state."}, "notes": ["A learned potential took the relaxation's first steps, and DFT finished it. No distortion of lower symmetry was looked for, except any that an order of spins or orbitals brings, so the crystal may be unstable against one.", "The hull is built from a list of measured and predicted phases of these elements, in the same method. Most of those were relaxed by a learned potential and then loosely by DFT, which in a few left the potential's cell as it was.", "In our tests the cohesive energies of 22 transition metals missed by 0.4 eV per atom on average, and a compound carries its elements' errors in proportion.", "The states at the Fermi level are averaged over about 0.1 eV.", "A label such as Ag1 counts that element's sites, in the structure's order.", "The formation energy is relative to double hcp La, hcp Y (ferromagnetic in r²SCAN, unlike the real metal; the moments lower that metal by about 40 meV per Y atom) and fcc Ag.", "Our list of phases has no other structure of this formula, so none was compared."], "structure": {"cell": {"a": 3.739, "c": 11.324}, "sites": [["La", "2g", 0, 0, 0.3274], ["Y", "1a", 0, 0, 0], ["Ag", "1d", 0.5, 0.5, 0.5], ["Ag", "2h", 0.5, 0.5, 0.1466]], "relaxed_in": "r²SCAN", "before_relaxation": {"source": "a calculated one from the Alexandria database", "space_group": "P4/mmm", "cell": {"a": 3.728, "c": 11.502}, "sites": [["La", "2g", 0, 0, 0.3277], ["Y", "1a", 0, 0, 0], ["Ag", "1d", 0.5, 0.5, 0.5], ["Ag", "2h", 0.5, 0.5, 0.1483]]}}, "values": {"formation_energy_eV_per_atom": -0.277, "energy_above_hull_meV_per_atom": 9, "cohesive_energy_eV_per_atom": 3.71, "band_gap_eV": 0.0, "states_at_fermi_level_per_eV_per_atom": 0.74, "unenhanced_sommerfeld_coefficient_mJ_per_K2_per_mol_of_atoms": 1.74, "density_g_per_cm3": 7.24, "volume_Å3_per_atom": 26.38, "magnetic_order": "none", "dimensions_of_bonding": 3, "is_polar": false, "nearest_neighbours_Å": {"Y–Ag": 3.12, "La–Ag": 3.29}, "neighbours": {"La": "8 Ag (4 at 3.29 and 4 at 3.34 Å), 1 Y at 3.71 Å and 5 La (4 at 3.74 and 1 at 3.91 Å)", "Y": "8 Ag at 3.12 Å and 2 La at 3.71 Å", "Ag1": "8 La at 3.29 Å and 4 Ag at 3.74 Å", "Ag2": "4 Y at 3.12 Å, 5 Ag (1 at 3.32 and 4 at 3.74 Å) and 4 La at 3.34 Å"}, "shortest_distances_of_other_pairs_Å": {"Y–Y": 3.74}, "lowest_mixture_of_other_formulas": [{"formula": "LaAg", "space_group": "Pnma", "share_of_atoms": 0.667, "formation_energy_eV_per_atom": -0.268, "structure_is_by_analogy": true}, {"formula": "YAg", "space_group": "Pm-3m", "share_of_atoms": 0.333, "formation_energy_eV_per_atom": -0.323, "structure_is_from": "the Materials Project"}], "energy_above_that_mixture_meV_per_atom": 9}, "notes_on_the_results": {"notes": ["The relaxed crystal is itself among the listed phases, one from Alexandria.", "No lower state came from starting with parallel or opposed spins."]}, "run_times": {"relaxation_and_ground_state": ["The learned potential PET-MAD, first guess at the structure, which DFT may not use (6 atoms): 15 s on 4 vCPUs (AMD EPYC).", "r²SCAN single point, 12 runs: from 4 s (6 atoms, 256 k-points, light settings) to 35 s (12 atoms, 98 k-points, spin-polarised, light settings) on 4 vCPUs (AMD EPYC), summing to 3.0 min.", "r²SCAN single point (12 atoms, 128 k-points, spin-polarised, light settings): 16 s on 16 vCPUs (AMD EPYC).", "r²SCAN relaxation (6 atoms, 256 k-points, 6 steps): 17 s on 4 vCPUs (AMD EPYC).", "r²SCAN single point with band energies (6 atoms, 288 k-points, bands at 149 k-points): 20 s on 4 vCPUs (AMD EPYC).", "Together these used 20 vCPU-minutes."]}}